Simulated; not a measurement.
{"formula": "AgZnCo4Se8", "space_group": "F-43m", "property": "magnetic ground state among collinear orders", "method": {"name": "r²SCAN", "program": "dft", "known_error": "On metals of V to Ni other than oxides and halides in our tests, it told rightly whether a magnet has a net moment or is an antiferromagnet in 82 of 96, made strong magnets' net moments 14% too large on average, and gave moments to 13 of 22 that have no magnetic order. Its competing phases and elements may have used any of our builds. Put on one zero, their energies agreed within 0.13 meV per atom in nine of ten, but about one magnetic run in fifty ended in another state."}, "structure": {"cell": {"a": 10.173}, "sites": [["Ag", "4a", 0, 0, 0], ["Zn", "4c", 0.25, 0.25, 0.25], ["Co", "16e", 0.626, 0.626, 0.626], ["Se", "16e", 0.3892, 0.3892, 0.3892], ["Se", "16e", 0.8573, 0.8573, 0.8573]], "relaxed_in": "r²SCAN", "starting_structure": "a calculated one, made by putting other elements into a structure from the Materials Project or the Crystallography Open Database and relaxing it with the learned potential PET-OMat"}, "values": {"magnetic_order": "none", "kind_of_order_is_decided_in_this_method": true, "net_moment_μB_per_formula_unit": 0.0}, "ground_state": {"method": "r²SCAN", "program": "dft", "energy_above_hull_meV_per_atom": 17}, "notes_on_the_results": {"notes": ["No lower state came from starting with parallel or opposed spins.", "The ground state's Fermi level lies about 0.2 eV below a gap of about 0.4 eV, with 1 hole between them for every 14 atoms."]}}